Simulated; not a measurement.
{"molecule": "TeBr(NH2)", "what": "The cross section and rate for the ionisation of amidobromotellurium by electrons, with its polarisability, in the gas", "formula": "H2BrNTe", "ligands": {"NH2": "amido"}, "about": "Each species is calculated as one molecule in vacuum, in its lowest form found. Molecules are chosen to fill series, and some have never been made.", "series": ["The ions of MBr(NH2), in the gas", "The ions of Te(NH2)X, in the gas", "The ions of TeBrX, in the gas", "The ions of TeBr₂₋ₙ(NH2)ₙ, in the gas"], "method": {"structure": "The lowest form found of the neutral, a singlet, from starts that the learned potential OrbMol-v2 proposed. It was relaxed in ωB97X-D3(BJ), in PySCF.", "cross_section": "The binary-encounter-Bethe (BEB) model of Kim and Rudd (Phys. Rev. A 50, 3954), a formula with no fitted constant, on the binding and kinetic energies of Hartree–Fock orbitals from PySCF 2.15.1. Those are in def2-TZVP. The level with the largest share (93%) of the orbital that ωB97X-D3(BJ)'s ion lacks is moved to ωB97M-V's vertical ionisation energy, as is any that lies above that, and the others keep Hartree–Fock's energies, which are often too deep. The rates depend strongly on those levels, so they're rougher than the peak. It's the total over all the ions that a collision gives, but leaves out excitation followed by autoionisation. Orbitals of like energies are listed together. Atoms beyond Ne have that basis uncontracted, and SBKJC core potentials, after Huo and Kim (Chem. Phys. Lett. 319, 576). Ionisation from those cores is left out.", "on_G₀W₀'s_levels": "The same sum, on ωB97X-D3(BJ)'s orbitals in that basis, with their binding energies from PySCF's G₀W₀ (density-fitted, by analytic continuation), and with no level moved. Each estimates a band of the photoelectron spectrum, without spin–orbit coupling, though beyond about 20 eV a real band often breaks up into satellites. Levels that DFT puts deeper than 40 eV only keep DFT's energies, and are marked so. A level's make-up is Löwdin's, in the free atoms' orbitals.", "dipole_and_polarisability": "ωB97M-V without its VV10 term, in PySCF, with all electrons in x2c-TZVPPall and diffuse functions. The polarisability is the electronic part alone, from the dipole in small static fields."}, "checks_against_measurements": ["On 13 measured peak cross sections of main-group molecules (etchants, CO2 and halides of Si, Ga, Ge and Sn), BEB on Hartree–Fock's levels is off by a mean of 1.54 Å² (20.6%), and it misses the limits that were set beforehand (20% in values, 50% in their differences, and 85% of those with the right sign). Its mean signed error is -9.8%, and its largest is 3.71 Å². Its differences between related molecules are 38% off, and 10 of the 11 that are clearly not zero have the right sign. On those 13, BEB on G₀W₀'s levels is off by 22.7%, and misses the limits too. On 7 more (alcohols, oxides of nitrogen and C2H2), which are too few to judge, the two are off by 12.5% and 20.6%, or 16.1% and 19.5% with a rough value for SiMe4.", "The rates, and the cross sections away from the peak, aren't checked.", "On 240 measured photoelectron bands up to 20 eV, of 50 small closed-shell molecules with no metal (matched in order), G₀W₀ is off by a mean of 0.24 eV (1.6%) and at most 1.0 eV, which passes the limit of 3% that was set beforehand. On 58 measured first bands of closed shells, many with heavy atoms, G₀W₀ is off by a mean of 0.15 eV (1.3%) and at most 0.5 eV, which passes the limit of 3% that was set beforehand. Radicals' aren't checked.", "On 16 measured polarisabilities (of hydrides, halides, three metallocenes and OsO4), ωB97M-V is off by a mean of 0.31 Å³ (3.6%), which passes the limit of 6% that was set beforehand, as do its trends. It had no case like this one, so this counts as unchecked."], "vertical_ionisation_energy_eV": {"ωB97M-V": 8.5, "PBE0-D3(BJ)": 8.37, "r²SCAN-D4": 8.26, "B2GP-PLYP-D3(BJ)": 8.41, "CCSD(T)": 8.47}, "Hartree–Fock_orbitals_[binding_eV,kinetic_eV,electrons]": [[8.5, 14.7, 2, "moved to the ionisation energy"], [11.1, 23.4, 2], [11.4, 25.8, 2], [11.8, 16.1, 2], [13.0, 25.6, 2], [15.2, 28.8, 2], [18.6, 35.1, 2], [21.7, 17.4, 2], [27.9, 13.3, 2], [31.7, 46.2, 2], [424.0, 601.9, 2]], "BEB_cross_section_Å²": {"10 eV": 0.452, "12 eV": 1.21, "15 eV": 3.1, "20 eV": 5.83, "30 eV": 9.13, "50 eV": 11.3, "70 eV": 11.4, "100 eV": 10.7, "200 eV": 7.99, "500 eV": 4.49, "1000 eV": 2.67}, "its_peak": {"eV": 61, "Å²": 11.5}, "BEB_rate_coefficient_for_Maxwellian_electrons_m³_per_s": {"kT = 2 eV": {"value": 6.5e-16, "with_the_methods'_highest_and_lowest_ionisation_energies": [6.5e-16, 7.4e-16]}, "kT = 3 eV": {"value": 4.2e-15, "with_the_methods'_highest_and_lowest_ionisation_energies": [4.2e-15, 4.6e-15]}, "kT = 5 eV": {"value": 2.3e-14, "with_the_methods'_highest_and_lowest_ionisation_energies": [2.3e-14, 2.4e-14]}, "kT = 10 eV": {"value": 9.8e-14, "with_the_methods'_highest_and_lowest_ionisation_energies": [9.8e-14, 1e-13]}}, "on_G₀W₀'s_levels": {"G₀W₀_levels_[binding_eV,kinetic_eV,electrons,make-up]": [[8.3, 15.2, 2, "78% Te 5p, 20% Br 4p"], [10.3, 30.4, 2, "56% Br 4p, 43% N 2p"], [10.8, 24.7, 2, "60% Br 4p, 22% N 2p"], [11.1, 16.1, 2, "80% Br 4p"], [12.2, 21.9, 2, "34% Te 5p, 30% N 2p"], [14.2, 28.9, 2, "42% N 2p, 23% Te 5p"], [17.3, 35.6, 2, "65% N 2p, 30% H 1s"], [19.6, 17.9, 2, "59% Te 5s, 20% N 2p"], [24.0, 14.5, 2, "83% Br 4s"], [27.4, 45.3, 2, "58% N 2s, 25% H 1s"], [392.7, 601.4, 2, "100% N 1s", "DFT's"]], "BEB_cross_section_Å²": {"10 eV": 0.516, "12 eV": 1.58, "15 eV": 3.74, "20 eV": 6.72, "30 eV": 10.3, "50 eV": 12.6, "70 eV": 12.6, "100 eV": 11.7, "200 eV": 8.71, "500 eV": 4.86, "1000 eV": 2.89}, "its_peak": {"eV": 59, "Å²": 12.7}, "BEB_rate_coefficient_for_Maxwellian_electrons_m³_per_s": {"kT = 2 eV": 8e-16, "kT = 3 eV": 5.1e-15, "kT = 5 eV": 2.6e-14, "kT = 10 eV": 1.1e-13}, "agreement": "Its first level, at 8.34 eV, is 2% below ωB97M-V's vertical ionisation energy. Its peak is 11% above that on Hartree–Fock's levels, and its rate at kT = 3 eV is 20% above theirs."}, "in_ωB97M-V": {"dipole_moment_D": 1.67, "mean_polarisability_Å³": 10.9}, "atoms_in_ωB97X-D3(BJ)_Å": "Te 0.000 0.000 0.000; Br -0.480 0.776 -2.321; N 0.737 -1.800 -0.322; H 1.621 -1.820 -0.810; H 0.086 -2.466 -0.709", "run_times": ["ωB97X-D3(BJ) relaxations of a neutral species, with its vibrations, and its single points in four functionals and with spin–orbit coupling, and its ions at that structure, its Hartree–Fock orbitals and its dipole in small fields, in PySCF (5 atoms): 302 s on 4 vCPUs (AMD EPYC).", "ωB97X-D3(BJ) single points of a neutral and its cation, with the neutral's Hartree–Fock orbitals and G0W0 levels, in PySCF (5 atoms): 35 s on 4 vCPUs (Intel Xeon)."]}